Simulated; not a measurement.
{"material": "6 layers of WSe₂, stacked as AbA BcB AbA BcB AbA BcB", "series": ["6 layers of WSe₂: the stacking changes", "WSe₂ in alternating (ABA) stacking: the number of layers changes"], "method": "Plane-wave PAW DFT in VASP, with static nuclei and a dipole correction, for a free-standing stack. It's relaxed in r²SCAN+rVV10 at 380 eV and 12×12 k-points, and again in each of rev-vdW-DF2, optB86b-vdW and LDA, on that method's own lattice. The lattice is the lone layer's. HSE06-D3(BJ) gives single points on the r²SCAN+rVV10 structures, at 350 eV and 6×6 k-points. Levels are generalised Kohn–Sham ones, on the mesh and the lines of symmetry, or for HSE06 on its mesh and at the main method's edges and valleys. Spin–orbit coupling is left out unless it's named, and starts with spin were tried in r²SCAN+rVV10. Each layer's type of structure is assumed, and it may never have been made in that form. The stacking is chosen, and keeps its threefold symmetry. It needn't be the lowest. The FFT grids are set by hand, so that compared runs share them, and VASP warns wherever one is under its accurate size.", "definitions": "A stacking's letters are its planes' sites from the bottom, with capitals for the anions and a space between layers. Two layers are parallel if the sites run the same way from the first plane of each to its second. The binding energy is against the layers alone on the same lattice, per area of one interface, and a spacing is between the facing planes of atoms. The potential's step is the electrostatic potential in the vacuum above less that below, and so is positive where the dipole points up. An electron's vacuum level is that much higher below than above. The polarisation is the dipole per area, which is ε₀ times the step. The moved electrons are those that cross the middle of a gap as the layers are put together.", "known_errors": ["Against measurements, r²SCAN+rVV10's mean absolute error, as a share of their mean, is 16% for the steps of BN's and four dichalcogenides' parallel stacks of 2 to 6 layers (chiefly Wang et al., arXiv:2108.07659, and Cao et al., arXiv:2407.20303; 14 values, mostly too low; 18% in changes between like cases, with 13 of 16 the right way; mark met); 0.3% for hexagonal layers' lattice constants, against their bulk crystals' (11 values, mostly too high; 2.2% in changes between like cases, with 53 of 53 the right way; mark met); 1.6% for the distances between layers' middles, against their bulk crystals' (13 values, mostly too high; 3.4% in changes between like cases, with 67 of 67 the right way; mark met). The marks are our own, and were set beforehand.", "r²SCAN+rVV10's steps are 10% off measured ones in bilayers and 20% in thicker stacks, for BN and dichalcogenides. It puts MoS₂'s above those of WS₂, MoSe₂ and WSe₂, where the one study of all four puts it lowest.", "The LDA has no long-range dispersion. Its binding energies in an early sample of bilayers differ from r²SCAN+rVV10's by 34% (144 cases, mostly below, and 50% at worst).", "Band edges and gaps weren't checked against measurements. These methods' gaps, HSE06's included, are usually under a free layer's quasiparticle gap."], "layers": [{"layer": "WSe₂", "structure": "trigonal prismatic (H)", "r²SCAN+rVV10": {"own_lattice_constant_A": 3.303, "strain_percent": 0.0, "size_of_its_own_step_V": 0.0}}], "each_layer_against_the_one_below": ["parallel", "parallel", "parallel", "parallel", "parallel"], "lattice_constant_A": {"r²SCAN+rVV10": 3.303, "rev-vdW-DF2": 3.299, "optB86b-vdW": 3.297, "LDA": 3.252}, "binding_energy_meV_per_A2": {"r²SCAN+rVV10": 21.92, "LDA": 12.43}, "spacings_from_the_bottom_A": {"r²SCAN+rVV10": [3.274, 3.264, 3.264, 3.265, 3.276], "rev-vdW-DF2": [3.183, 3.183, 3.185, 3.183, 3.185], "optB86b-vdW": [3.194, 3.194, 3.195, 3.194, 3.196], "LDA": [3.076, 3.087, 3.089, 3.087, 3.079]}, "potential's_step_mV": {"r²SCAN+rVV10": -47.4, "rev-vdW-DF2": -53.3, "optB86b-vdW": -50.8, "LDA": -67.8, "HSE06-D3(BJ)": -44.6}, "methods_agree_on_its_sign": "yes", "polarisation_pC_per_m": {"r²SCAN+rVV10": -0.42, "rev-vdW-DF2": -0.472, "optB86b-vdW": -0.45, "LDA": -0.6, "HSE06-D3(BJ)": -0.395}, "rise_of_the_mean_potential_at_the_atoms_from_each_layer_to_the_next_mV": {"r²SCAN+rVV10": [-39.0, 47.3, -47.1, 46.7, -54.0], "rev-vdW-DF2": [-40.9, 50.5, -50.3, 50.3, -61.0], "rev-vdW-DF2 with spin–orbit coupling": [-40.4, 49.6, -49.4, 49.4, -60.0], "optB86b-vdW": [-39.5, 48.2, -48.0, 48.0, -57.6], "LDA": [-49.7, 60.7, -60.8, 61.2, -76.4], "HSE06": [-36.2, 44.7, -44.5, 44.1, -51.6]}, "electrons_moved_up_across_each_gap_1e12_per_cm2": {"r²SCAN+rVV10": [1.37, -1.5, 1.51, -1.51, 1.52]}, "gap_eV": {"r²SCAN+rVV10": 1.225, "rev-vdW-DF2": 1.039, "rev-vdW-DF2 with spin–orbit coupling": 0.885, "optB86b-vdW": 1.062, "LDA": 0.958, "HSE06": 1.615}, "valence_and_conduction_edges_against_the_vacuum_above_eV": {"r²SCAN+rVV10": [-5.073, -3.849], "rev-vdW-DF2": [-5.101, -4.063], "rev-vdW-DF2 with spin–orbit coupling": [-5.047, -4.162], "optB86b-vdW": [-5.062, -4.0], "LDA": [-5.088, -4.13], "HSE06": [-5.245, -3.63]}, "their_places": {"r²SCAN+rVV10": ["Γ, with 4%, 18%, 29%, 31%, 16% and 3% on the layers from the bottom", "0.56 of the way from Γ to K, with 6%, 15%, 30%, 24%, 20% and 6% on the layers from the bottom"], "rev-vdW-DF2 with spin–orbit coupling": ["Γ, with 4%, 19%, 28%, 31%, 15% and 3% on the layers from the bottom", "0.56 of the way from Γ to K, with 6%, 14%, 29%, 23%, 21% and 6% on the layers from the bottom"], "HSE06": ["Γ, with 4%, 18%, 29%, 31%, 16% and 3% on the layers from the bottom", "0.56 of the way from Γ to K, with 6%, 15%, 29%, 24%, 20% and 6% on the layers from the bottom"]}, "r²SCAN+rVV10_structure": {"cell_A": [[2.8606, -1.6516, 0.0], [2.8606, 1.6516, 0.0], [0.0, 0.0, 51.0]], "fractional_positions": {"Se": "0.0000 0.0000 0.1436; 0.0000 0.0000 0.2090; 0.3333 0.3333 0.2732; 0.3333 0.3333 0.3386; 0.0000 0.0000 0.4026; 0.0000 0.0000 0.4680; 0.3333 0.3333 0.5320; 0.3333 0.3333 0.5974; 0.0000 0.0000 0.6614; 0.0000 0.0000 0.7268; 0.3333 0.3333 0.7910; 0.3333 0.3333 0.8564", "W": "0.3333 0.3333 0.1763; 0.6667 0.6667 0.3059; 0.3333 0.3333 0.4353; 0.6667 0.6667 0.5647; 0.3333 0.3333 0.6941; 0.6667 0.6667 0.8237"}}, "run_times": ["r²SCAN+rVV10 relaxation in VASP, 3 runs (3 atoms): 64 to 159 s each on 8 vCPUs (AMD EPYC).", "r²SCAN+rVV10 relaxation in VASP (18 atoms): 1,216 s on 16 vCPUs (AMD EPYC).", "r²SCAN+rVV10 single point and bands in VASP (18 atoms): 423 s on 32 vCPUs (Intel Xeon).", "rev-vdW-DF2 relaxation in VASP, 2 runs (3 atoms): 74 to 81 s each on 8 vCPUs (AMD EPYC).", "rev-vdW-DF2 relaxation in VASP (18 atoms): 914 s on 16 vCPUs (AMD EPYC).", "rev-vdW-DF2 single point and bands in VASP (18 atoms): 198 s on 32 vCPUs (AMD EPYC).", "rev-vdW-DF2 single point and bands with spin–orbit coupling in VASP (18 atoms): 1,624 s on 32 vCPUs (AMD EPYC).", "optB86b-vdW relaxation in VASP, 2 runs (3 atoms): 79 to 81 s each on 8 vCPUs (AMD EPYC, Intel Xeon).", "optB86b-vdW relaxation in VASP (18 atoms): 788 s on 16 vCPUs (AMD EPYC).", "optB86b-vdW single point and bands in VASP (18 atoms): 171 s on 32 vCPUs (AMD EPYC).", "LDA relaxation in VASP, 2 runs (3 atoms): 29 to 35 s each on 8 vCPUs (AMD EPYC).", "LDA relaxation in VASP (18 atoms): 1,139 s on 16 vCPUs (AMD EPYC).", "LDA single point and bands in VASP (18 atoms): 151 s on 32 vCPUs (AMD EPYC).", "r²SCAN+rVV10 single points with spin in VASP (18 atoms): 1,576 s on 16 vCPUs (AMD EPYC).", "r²SCAN+rVV10 single points of the layers, together and alone, in VASP (18 atoms): 663 s on 16 vCPUs (AMD EPYC).", "HSE06-D3(BJ) single point in VASP (18 atoms): 3,321 s on 32 vCPUs (AMD EPYC)."]}